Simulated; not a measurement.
{"formula": "Na4EuSi2Po6", "space_group": "C2", "property": "magnetic ground state among collinear orders", "method": {"name": "r²SCAN+rVV10", "program": "dft", "known_error": "On compounds whose moments are Eu's in our tests, it told rightly whether a magnet has a net moment or is an antiferromagnet in 40 of 65, gave a net moment to 25 of the 51 antiferromagnets, and gave moments to all 6 that have no magnetic order."}, "notes": ["The moments are spins alone, and a site's is that within a sphere whose radius is about 0.4 of its atom's shortest bond.", "The values with spin–orbit coupling rest on a further run, with no atom moved and the spins started along c. All the others leave it out.", "Nearly all the compounds of Po from which the hull is built are copies of like elements' compounds, so a missing competing phase is likelier than usual.", "r²SCAN puts Eu's filled 4f levels too high, which narrows the gap of a compound of divalent Eu or closes it, and its volume can be 5% too small.", "The ground state's two gaps alone don't show whether spin–orbit coupling has inverted the bands.", "Without spin–orbit coupling, the gap in r²SCAN+rVV10 of a compound of Pb, Bi or Po can be far wider than the real one, as it is in PbTe and Bi₂Te₃.", "With spin–orbit coupling a gap in r²SCAN+rVV10 is usually too narrow, unless the bands are inverted, so it needn't be nearer the real one than the gap without."], "caution": "Some of these results are doubtful; see the notes after them.", "structure": {"cell": {"a": 7.786, "b": 13.497, "c": 8.578, "beta": 107.58}, "sites": [["Na", "2a", 0, 0, 0], ["Na", "2a", 0, 0.3306, 0], ["Na", "2a", 0, 0.6541, 0], ["Na", "2b", 0, 0.8278, 0.5], ["Eu", "2b", 0, 0.1637, 0.5], ["Si", "4c", 0.0472, 0.4948, 0.6444], ["Po", "4c", 0.2414, 0.4922, 0.2588], ["Po", "4c", 0.2459, 0.337, 0.7485], ["Po", "4c", 0.2363, 0.6565, 0.7446]], "relaxed_in": "r²SCAN+rVV10", "starting_structure": "a guess, made by putting other elements into another crystal's structure, with its cell estimated from like compounds, by learned potentials and a fit to DFT's volumes"}, "values": {"magnetic_order": "ferromagnetic", "kind_of_order_is_decided_in_this_method": false, "net_moment_μB_per_formula_unit": 7.0, "magnetisation_T": 0.19, "site_moments_μB": {"Eu": 6.92}, "with_spin_orbit": {"sizes_of_spin_moments_μB": {"Eu": 6.9}, "net_spin_moment_μB_per_formula_unit": 6.99}, "without_it_on_the_same_k_points": {"sizes_of_spin_moments_μB": {"Eu": 6.92}, "net_spin_moment_μB_per_formula_unit": 7.0}, "list_of_orders": [{"order": "spins opposed in none of the Eu–Eu pairs at 7.79 Å and all at 8.58 Å", "energy_meV_per_magnetic_atom": -0.1}, {"order": "parallel spins", "energy_meV_per_magnetic_atom": 0}, {"order": "spins opposed in 2/3 of the Eu–Eu pairs at 7.79 Å and none at 8.58 Å", "energy_meV_per_magnetic_atom": 0.0}, {"order": "spins opposed in 2/3 of the Eu–Eu pairs at 7.79 Å and all at 8.58 Å", "energy_meV_per_magnetic_atom": 0.1}]}, "ground_state": {"method": "r²SCAN+rVV10", "program": "dft", "energy_above_hull_meV_per_atom": 6}, "notes_on_the_results": {"notes": ["By their coarse meshes of k-points, the list's energies can be several meV off.", "The magnetic order is undecided, since the lowest states are too close to rank with confidence. One of them has opposed spins and no net moment, and the values are for another. The spins lie 7.8 Å or more apart and hardly couple, so they would be paramagnetic at all but the lowest temperatures.", "No state is clearly lower than this one, of those found from six collinear starts. The list's distances and energies, per Eu, are from rougher runs with fewer k-points, on the structure relaxed from parallel spins. With the full k-points, and relaxed only where that promised a gain, the best other state lies 0.1 meV per Eu lower. That is so slight that parallel spins are shown by convention."]}}